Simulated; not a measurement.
{"formula": "C9H12ClN", "space_group": "P-1", "property": "electric field gradients and quadrupole couplings", "method": {"name": "r²SCAN+rVV10", "program": "dft", "known_error": "In our tests on 74 crystals, 83 quadrupole couplings of various elements lay typically 10% from the measured ones, and within 25% four times in five, though small ones can be far off."}, "notes": ["The gradients are for atoms at rest. Vzz is the tensor's principal value of largest size. A coupling is the size of eQVzz/h, for the isotope's tabulated quadrupole moment Q (Stone, IAEA, INDC(NDS)-0833, 2021). A site's number counts its element's sites in the structure's order.", "Our tests had no ²H, and no ¹⁴N in a molecule. Where water or a CH₃, NH₃ or NH₄ group turns, a measured coupling is an average, and can be far smaller.", "The remaining notes are on the crystal's structure and ground state.", "In a crystal of molecules, the gap in r²SCAN+rVV10 was typically 35 to 45% narrower than by G₀W₀ in our tests."], "caution": "Some of these results are doubtful; see the notes after them.", "values": {"sites": {"C1": {"Vzz_1e21_V_per_m2": -3.44, "asymmetry": 0.71}, "C2": {"Vzz_1e21_V_per_m2": -3.77, "asymmetry": 0.62}, "C3": {"Vzz_1e21_V_per_m2": 1.44, "asymmetry": 0.55}, "C4": {"Vzz_1e21_V_per_m2": 3.18, "asymmetry": 0.35}, "C5": {"Vzz_1e21_V_per_m2": 4.27, "asymmetry": 0.33}, "C6": {"Vzz_1e21_V_per_m2": 2.98, "asymmetry": 0.09}, "C7": {"Vzz_1e21_V_per_m2": 4.35, "asymmetry": 0.03}, "C8": {"Vzz_1e21_V_per_m2": 2.85, "asymmetry": 0.79}, "C9": {"Vzz_1e21_V_per_m2": 3.04, "asymmetry": 0.36}, "H1": {"Vzz_1e21_V_per_m2": 2.45, "asymmetry": 0.11, "isotope": "2H", "quadrupole_coupling_size_MHz": 0.169, "highest_NQR_line_MHz": 0.131}, "H2": {"Vzz_1e21_V_per_m2": 2.66, "asymmetry": 0.05, "isotope": "2H", "quadrupole_coupling_size_MHz": 0.184, "highest_NQR_line_MHz": 0.14}, "H3": {"Vzz_1e21_V_per_m2": 2.5, "asymmetry": 0.11, "isotope": "2H", "quadrupole_coupling_size_MHz": 0.173, "highest_NQR_line_MHz": 0.135}, "H4": {"Vzz_1e21_V_per_m2": 2.57, "asymmetry": 0.07, "isotope": "2H", "quadrupole_coupling_size_MHz": 0.177, "highest_NQR_line_MHz": 0.136}, "H5": {"Vzz_1e21_V_per_m2": 2.58, "asymmetry": 0.03, "isotope": "2H", "quadrupole_coupling_size_MHz": 0.179, "highest_NQR_line_MHz": 0.135}, "H6": {"Vzz_1e21_V_per_m2": 2.52, "asymmetry": 0.08, "isotope": "2H", "quadrupole_coupling_size_MHz": 0.174, "highest_NQR_line_MHz": 0.134}, "H7": {"Vzz_1e21_V_per_m2": 2.76, "asymmetry": 0.04, "isotope": "2H", "quadrupole_coupling_size_MHz": 0.191, "highest_NQR_line_MHz": 0.145}, "H8": {"Vzz_1e21_V_per_m2": 2.98, "asymmetry": 0.03, "isotope": "2H", "quadrupole_coupling_size_MHz": 0.206, "highest_NQR_line_MHz": 0.156}, "H9": {"Vzz_1e21_V_per_m2": 2.67, "asymmetry": 0.06, "isotope": "2H", "quadrupole_coupling_size_MHz": 0.184, "highest_NQR_line_MHz": 0.141}, "H10": {"Vzz_1e21_V_per_m2": 2.9, "asymmetry": 0.03, "isotope": "2H", "quadrupole_coupling_size_MHz": 0.2, "highest_NQR_line_MHz": 0.152}, "H11": {"Vzz_1e21_V_per_m2": 2.84, "asymmetry": 0.05, "isotope": "2H", "quadrupole_coupling_size_MHz": 0.196, "highest_NQR_line_MHz": 0.15}, "H12": {"Vzz_1e21_V_per_m2": 2.8, "asymmetry": 0.03, "isotope": "2H", "quadrupole_coupling_size_MHz": 0.193, "highest_NQR_line_MHz": 0.147}, "N": {"Vzz_1e21_V_per_m2": -2.34, "asymmetry": 0.15, "isotope": "14N", "quadrupole_coupling_size_MHz": 1.16, "highest_NQR_line_MHz": 0.911}, "Cl": {"Vzz_1e21_V_per_m2": -0.89, "asymmetry": 0.87, "Vzz_axis": "at 69° to the line to its nearest atom, an H", "isotope": "35Cl", "quadrupole_coupling_size_MHz": 1.77, "highest_NQR_line_MHz": 0.989}}}, "structure": {"cell": {"a": 6.861, "b": 7.418, "c": 9.335, "alpha": 87.4, "beta": 83.05, "gamma": 67.58}, "sites": [["C", "2i", 0.0019, 0.2215, 0.3529], ["C", "2i", 0.1628, 0.0831, 0.124], ["C", "2i", 0.1782, 0.6305, 0.5592], ["C", "2i", 0.1791, 0.0948, 0.414], ["C", "2i", 0.186, 0.6578, 0.8634], ["C", "2i", 0.3418, 0.9597, 0.1812], ["C", "2i", 0.3501, 0.965, 0.3288], ["C", "2i", 0.3741, 0.714, 0.8299], ["C", "2i", 0.4282, 0.4166, 0.1876], ["H", "2i", 0.1319, 0.6713, 0.9792], ["H", "2i", 0.1465, 0.6451, 0.4467], ["H", "2i", 0.1453, 0.0916, 0.0095], ["H", "2i", 0.1785, 0.1056, 0.5298], ["H", "2i", 0.1951, 0.4841, 0.5981], ["H", "2i", 0.2188, 0.508, 0.8316], ["H", "2i", 0.3276, 0.6473, 0.5685], ["H", "2i", 0.2926, 0.3745, 0.2055], ["H", "2i", 0.3402, 0.8698, 0.8236], ["H", "2i", 0.3918, 0.5724, 0.1843], ["H", "2i", 0.4738, 0.8621, 0.111], ["H", "2i", 0.4918, 0.8699, 0.3746], ["N", "2i", -0.0009, 0.2118, 0.2082], ["Cl", "2i", 0.1005, 0.2349, 0.7753]], "relaxed_in": "r²SCAN+rVV10", "starting_structure": "a measured one from the Crystallography Open Database"}, "ground_state": {"method": "r²SCAN+rVV10", "program": "dft", "energy_above_hull_meV_per_atom": 194, "magnetic_order": "none"}, "notes_on_the_results": {"notes": ["By Löwdin's projections, Cl's p orbital along the axis of Vzz holds 1.93 electrons, and the two across it 1.91 each on average. These counts move charge from anions to cations, so they compare only between sites with like neighbours, and to about 0.03 electron. In our tests an imbalance of under 0.2 electron followed the gradient poorly.", "Where the asymmetry is near 1, Vzz's sign and axis say little."]}, "run_times": {"this_property": ["r²SCAN+rVV10 single point with electric field gradients (46 atoms, 100 k-points): 17 s on 16 vCPUs (AMD EPYC).", "r²SCAN+rVV10 single point (46 atoms, 100 k-points): 25 s on 16 vCPUs (AMD EPYC).", "Together these used 11 vCPU-minutes."]}}